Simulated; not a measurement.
{"formula": "Rh2IrAl8", "space_group": "Cm", "property": "electric field gradients and quadrupole couplings", "method": {"name": "r²SCAN", "program": "dft", "known_error": "These runs use's own PAW data, which differ from the ground state's."}, "notes": ["The gradients are for atoms at rest. Vzz is the tensor's principal value of largest size. A coupling is the size of eQVzz/h, for the isotope's tabulated quadrupole moment Q (Stone, IAEA, INDC(NDS)-0833, 2021). A site's number counts its element's sites in the structure's order.", "Spin–orbit coupling is left out, which can move the gradients at and beside Ir. In our tests it moved some heavy elements' by next to nothing, and Bi's in Bi₂Se₃ by over half."], "caution": "Some of these results are doubtful; see the notes after them.", "structure": {"cell": {"a": 16.806, "b": 4.193, "c": 5.028, "beta": 106.49}, "sites": [["Rh", "2a", 0, 0, 0], ["Rh", "2a", 0.3101, 0, 0.2124], ["Ir", "2a", 0.6207, 0, 0.4374], ["Al", "2a", 0.0474, 0, 0.5498], ["Al", "2a", 0.1589, 0, 0.1864], ["Al", "2a", 0.2205, 0, 0.7289], ["Al", "2a", 0.3954, 0, 0.7049], ["Al", "2a", 0.4613, 0, 0.2489], ["Al", "2a", 0.5714, 0, 0.8876], ["Al", "2a", 0.7716, 0, 0.4224], ["Al", "2a", 0.8491, 0, 0.0096]], "relaxed_in": "r²SCAN", "starting_structure": "a calculated one from the Alexandria database"}, "values": {"sites": {"Rh1": {"Vzz_1e21_V_per_m2": -5.05, "asymmetry": 0.76}, "Rh2": {"Vzz_1e21_V_per_m2": 6.86, "asymmetry": 0.29}, "Ir": {"Vzz_1e21_V_per_m2": -15.9, "asymmetry": 0.95, "Vzz_axis": "at 32° to its shortest bond (to Al)", "isotope": "191Ir", "quadrupole_coupling_size_MHz": 314, "highest_NQR_line_MHz": 179}, "Al1": {"Vzz_1e21_V_per_m2": 3.08, "asymmetry": 0.06, "isotope": "27Al", "quadrupole_coupling_size_MHz": 10.9, "highest_NQR_line_MHz": 3.28}, "Al2": {"Vzz_1e21_V_per_m2": 2.39, "asymmetry": 0.96, "isotope": "27Al", "quadrupole_coupling_size_MHz": 8.49, "highest_NQR_line_MHz": 2.26}, "Al3": {"Vzz_1e21_V_per_m2": -3.54, "asymmetry": 0.39, "isotope": "27Al", "quadrupole_coupling_size_MHz": 12.6, "highest_NQR_line_MHz": 3.66}, "Al4": {"Vzz_1e21_V_per_m2": -3.31, "asymmetry": 0.26, "isotope": "27Al", "quadrupole_coupling_size_MHz": 11.7, "highest_NQR_line_MHz": 3.47}, "Al5": {"Vzz_1e21_V_per_m2": -2.77, "asymmetry": 0.85, "isotope": "27Al", "quadrupole_coupling_size_MHz": 9.8, "highest_NQR_line_MHz": 2.66}, "Al6": {"Vzz_1e21_V_per_m2": 3.0, "asymmetry": 0.14, "isotope": "27Al", "quadrupole_coupling_size_MHz": 10.6, "highest_NQR_line_MHz": 3.18}, "Al7": {"Vzz_1e21_V_per_m2": 2.71, "asymmetry": 0.31, "isotope": "27Al", "quadrupole_coupling_size_MHz": 9.61, "highest_NQR_line_MHz": 2.83}, "Al8": {"Vzz_1e21_V_per_m2": 2.85, "asymmetry": 0.1, "isotope": "27Al", "quadrupole_coupling_size_MHz": 10.1, "highest_NQR_line_MHz": 3.03}}}, "ground_state": {"method": "r²SCAN", "program": "dft", "energy_above_hull_meV_per_atom": 115, "magnetic_order": "none"}, "notes_on_the_results": {"notes": ["By Löwdin's projections in the DFT code, Ir's d orbitals hold 8.22 electrons, and dxy + dx²−y² − (dxz + dyz)/2 − dz² is +0.02, with z along the axis of Vzz. These counts move charge from anions to cations, so they compare only between sites with like neighbours, and to about 0.03 electron. A positive imbalance makes Vzz more positive, but uneven p orbitals, which aren't counted, often outweigh it.", "The gradient at Ir is less sure than the known error says.", "At Rh1, Rh2, Al1, Al2, Al3, Al4, Al5, Al6, Al7 and Al8, a coarser mesh of k-points may change the gradient by up to a quarter, or by 0.04 × 10²¹ V/m² where it is small.", "Where the asymmetry is near 1, Vzz's sign and axis say little."]}, "run_times": {"this_property": ["r²SCAN single point with electric field gradients (11 atoms, 1,125 k-points): 2.0 min on 4 vCPUs (Intel Xeon).", "r²SCAN single point with electric field gradients on a coarser k-mesh as a check (11 atoms, 576 k-points): 50 s on 4 vCPUs (Intel Xeon).", "r²SCAN single point (11 atoms, 576 k-points): 9 s on 16 vCPUs (AMD EPYC).", "Together these used 14 vCPU-minutes."]}}